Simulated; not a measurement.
{"formula": "FrIrF6", "space_group": "C2/m", "property": "relaxed structure and formation energy", "method": {"name": "r²SCAN", "program": "our DFT code", "known_error": "On oxides and halides in our tests, it missed measured formation enthalpies by 0.07 eV per atom and volumes by 1% on average."}, "notes": ["The values with spin–orbit coupling rest on a further run, with no atom moved and the spins started along c. All the others leave it out. In our tests on six compounds, our DFT code and VASP differed by 0.01 eV per atom on average in the coupling's effect on the formation energy.", "The hull is built from a list of measured and predicted phases of these elements, in the same method. Most of those were relaxed by a learned potential and then loosely by DFT, which in a few left the potential's cell as it was.", "A label such as F1 counts that element's sites, in the structure's order.", "The formation energy is relative to bcc Fr (a calculated form, as the solid has never been made), fcc Ir and F₂ molecules.", "Nearly all the compounds of Fr from which the hull is built are copies of like elements' compounds, so a missing competing phase is likelier than usual.", "Francium has no stable isotope, so this crystal is radioactive.", "Its gap is called direct or indirect in the zone of the magnetic cell, which is twice as large as the crystal's primitive cell and folds its bands.", "The magnetic orders were compared without spin–orbit coupling, which is strong on Ir, and can change which is lowest.", "r²SCAN can choose the wrong magnetic order, or give one to a crystal that really has none."], "caution": "Some of these results are doubtful; see the notes after them.", "structure": {"cell": {"a": 10.388, "b": 5.666, "c": 6.453, "beta": 124.61}, "sites": [["Fr", "2a", 0, 0, 0], ["Ir", "2d", 0, 0.5, 0.5], ["F", "4i", 0.4113, 0, 0.6903], ["F", "8j", 0.1453, 0.2694, 0.7163]], "relaxed_in": "r²SCAN", "before_relaxation": {"source": "a guess, made by putting other elements into another crystal's structure, with its cell estimated from like compounds, by learned potentials and a fit to DFT's volumes", "space_group": "R-3m", "cell": {"a": 5.765, "c": 15.75}, "sites": [["Fr", "3a", 0, 0, 0], ["Ir", "3b", 0, 0, 0.5], ["F", "18h", 0.1563, 0.8437, 0.4299]]}}, "values": {"formation_energy_eV_per_atom": -2.13, "energy_above_hull_meV_per_atom": 0, "band_gap_eV": 0.44, "gap_is_direct": false, "least_direct_gap_eV": 0.48, "density_g_per_cm3": 5.62, "volume_Å3_per_atom": 19.54, "magnetic_order": "antiferromagnetic", "kind_of_order_is_decided_in_this_method": true, "net_moment_μB_per_formula_unit": 0.0, "formation_energy_with_spin_orbit_eV_per_atom": -2.159, "band_gap_with_spin_orbit_eV": 0.46, "dimensions_of_bonding": 3, "is_polar": false, "nearest_neighbours_Å": {"Ir–F": 1.88, "Fr–F": 3.28}, "neighbours": {"Fr": "12 F (4 at 3.28, 4 at 3.31 and 4 at 3.33 Å) [2 more F at 4.06 Å]", "Ir": "6 F (4 at 1.88 and 2 at 1.91 Å) [IrF₆ octahedron]", "F1": "1 Ir at 1.91 Å and 2 Fr at 3.28 Å", "F2": "1 Ir at 1.88 Å and 2 Fr at 3.31 and 3.33 Å"}, "lowest_mixture_of_other_formulas": [{"formula": "Fr2IrF6", "space_group": "P-3m1", "share_of_atoms": 0.562, "formation_energy_eV_per_atom": -2.406, "structure_is_by_analogy": true}, {"formula": "IrF6", "space_group": "Pnma", "share_of_atoms": 0.438, "formation_energy_eV_per_atom": -1.634, "structure_is_from": "the Materials Project"}], "energy_above_that_mixture_meV_per_atom": -62}, "notes_on_the_results": {"notes": ["DFT reaches this structure both by itself and after a learned potential has taken the relaxation's first steps. No distortion of lower symmetry was looked for, except any that an order of spins or orbitals brings, so the crystal may be unstable against one.", "The crystal's relaxation began in space group R-3m with 8 atoms in the primitive cell, and didn't keep that symmetry.", "Another structure of this formula, one built by analogy with a form of LiIrF₆, in space group R-3m, lies 1 meV per atom above the crystal, which counts as a tie, and has nearly the same volume.", "The starting structure's symmetry leaves electrons in a partly filled degenerate level, so strains that split it were tried too, and led to this state.", "Spin–orbit coupling changes the gap by at most a third, and on average narrows the direct gaps by under a third of the least one, so the bands are taken not to be inverted by it.", "Without a U, the gap in r²SCAN of a compound with moments on an open d shell can be several times too narrow.", "By the formula's charges, its Ir has four 5d electrons, and in an octahedron spin–orbit coupling usually leaves such an ion with no moment (J = 0). So the real crystal may well have no moments on Ir, and no order of them. In our tests K₂OsBr₆ and Ba₂YIrO₆ kept their moments even with the coupling, though both are really non-magnetic (Warzanowski et al., doi:10.1103/PhysRevB.108.125120, 2023; and Hammerath et al., arXiv:1707.06027, 2017)."]}, "run_times": {"relaxation_and_ground_state": ["The learned potential PET-MAD, first guess at the structure, which DFT may not use (8 atoms): 11 s on 4 vCPUs (AMD EPYC).", "Our DFT code, r²SCAN single point, 11 runs: from 5 s (8 atoms, 6×6×6 k-mesh, light settings) to 30 s (16 atoms, 108 k-points, spin-polarised, light settings) on 4 vCPUs, summing to 2.4 min.", "Our DFT code, r²SCAN single point, 10 runs (spin-polarised): from 11 s (16 atoms, 64 k-points, light settings) to 64 s (16 atoms, 108 k-points, light settings) on 16 vCPUs, summing to 5.2 min.", "Our DFT code, r²SCAN relaxation, 3 runs (8 atoms, spin-polarised): from 15 s (320 k-points, 2 steps) to 1.8 min (5×5×5 k-mesh, 17 steps) on 16 vCPUs, summing to 2.5 min.", "Our DFT code, r²SCAN relaxation (8 atoms, 100 k-points, spin-polarised, 3 steps): 16 s on 4 vCPUs (AMD EPYC).", "Our DFT code, r²SCAN single point with band energies, 3 runs (16 atoms, spin-polarised): from 19 s (48 k-points, bands at 14 k-points) to 77 s (140 k-points, bands at 239 k-points) on 16 vCPUs (Intel Xeon), summing to 2.4 min.", "Our DFT code, r²SCAN+SOC single point with band energies, 2 runs (16 atoms, 48 k-points): 2.7 min (bands at 14 k-points) and 8.2 min (with a search for the band edges over many further k-points) on 16 vCPUs.", "Together these used 5.8 vCPU-hours."]}}